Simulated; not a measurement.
{"fragment": "Al(CH3)3F", "formula": "AlC3H9F", "face": "RuAl(110)", "about": "Part of a network of reactions for the thermal atomic layer deposition of RuAl on itself. The slab was cut from the crystal at rev-vdW-DF2's lattice (a = 2.993 Å), and is 6.3 Å thick, with its lowest 50% of atoms held and Al and Ru outermost. In rev-vdW-DF2 its surface energy is 42% above that of the lowest face that was tried, (100), at chemical potentials midway between those of the film's equilibria with its two neighbouring solids. In rev-vdW-DF2's tests of this slab with Cl, CO and an adatom, a finer k-mesh than the energies' moved an energy of adsorption by up to 0.007 eV (0.4%), a wider cell (where the site was the same) by 0.01 eV (0.6%), and more held layers by 0.05 eV (2.7%), where the percentages are of those energies' mean size. The clean slab has no moment in rev-vdW-DF2, but r²SCAN+rVV10 has a magnetic state that is 1 meV an atom lower, which isn't used.", "method": "Plane-wave PAW DFT. rev-vdW-DF2 made the structures and vibrations, from starts that learned potentials proposed, and r²SCAN+rVV10, optB88-vdW and RPBE are single points on those structures. optB88-vdW is close kin to rev-vdW-DF2, so their agreement shows little, and RPBE has no dispersion, so it binds large fragments too weakly. A star marks what is adsorbed. Each fragment is alone in its cell on a clean face, where a film that grows is crowded and rough. Energies are electronic, with no zero-point energy unless they say so. The slab is Al32Ru32, with its lowest 32 atoms held, in a cell of 1.01 nm² by 25 Å, with a dipole correction. Its k-mesh is 2×2 shifted for structures and 3×3 for energies, which are extrapolated from a Gaussian smearing of 0.2 eV. Each energy had a search for lower electronic states. rev-vdW-DF2's also tested for a magnet, and the other methods have spin only where it found one. Free molecules and solids were relaxed in rev-vdW-DF2 too, in cells and meshes of their own, and each method has one cutoff for them and the slab. Atoms count as bonded within 1.22 times the sum of their covalent radii plus 0.1 Å, and hollows of different stacking aren't told apart. Wavenumbers are with the slab held still, so by the reduced mass the stretch of a bond to one of its atoms is too low, by up to about half where that atom is much the lighter.", "search": "The learned potential PET-MAD relaxed 112 starts, which were made by docking it at random sites. It then tried 96 changes to the lowest. Another learned potential relaxed 144 more starts. DFT relaxed 6 of the proposed structures.", "known_errors": ["Against 9 binding energies of H, O and small molecules on Ru, Rh and Ir, derived from measurements, the mean absolute error was 0.33 eV (29% of the mean size) in rev-vdW-DF2, 0.49 (43%) in r²SCAN+rVV10, 0.33 (29%) in optB88-vdW and 0.29 (25%) in RPBE. In rev-vdW-DF2, all of them were too strong. RPBE's error is mostly that of NH₃ and two alkanes, which it binds too weakly or not at all. In rev-vdW-DF2, 7 differences between them of over 0.2 eV (0.61 on average) were 25% off, and 100% had the right sign. So rev-vdW-DF2 missed our pass mark (0.2 eV and 25%, with differences under 50% off and 85% right in sign). Trends between faces are barely tested. No measured case had a halogen, a precursor or a large ligand, or was on Mo or a compound.", "In all 26 whole reactions that were checked against tabulated enthalpies (of metal halides, carbonyls and RuO₄), all four methods put the way from the gaseous precursor to the film too far uphill, by a mean 1.6 to 1.9 eV a molecule (47% to 57% of the mean size). Their spread doesn't show this error, and how it's shared among the steps is unknown.", "A random 75 early fragments were searched again, about three times as hard and from another seed. In rev-vdW-DF2 that found a state over 0.1 eV lower (3% of a mean formation energy) in 6 of them, by at most 0.8 eV. The larger ones among them had had about 50 to 65 starts on PET-MAD, where later ones have 112."], "first_starts_that_became_something_else_on_PET-MAD": {"Al(CH3)2F* + CH3*": 37, "Al(CH3)F* + 2 CH3*": 27, "Al(CH3)2* + CH3* + F*": 5, "Al(CH3)3* + F*": 4, "others": 5}, "formation_energy_eV": {"reaction": "Al(solid) + 3 CH4(g) + HF(g) → Al(CH3)3F* + 2 H2(g)", "rev-vdW-DF2": -0.58, "r²SCAN+rVV10": -0.75, "optB88-vdW": -0.81, "RPBE": 1.01, "range": "1.82 eV, 231% of their mean size (0.23 eV without RPBE)", "signs": "differ, but only by RPBE's"}, "in_rev-vdW-DF2": {"bonded": "Al to 1 Al and 1 Ru; C to 2 Ru; H to 1 Ru; F to 1 Al", "bonds_to_the_slab_Å": {"Al1–Ru(s)": [2.69], "Al1–Al(s)": [2.79], "C6–Ru(s)": [2.23, 2.34], "H9–Ru(s)": [1.83], "F14–Al(s)": [1.93]}, "own_bonds_Å": {"Al1–C2": 1.97, "C6–H9": 1.2, "Al1–C10": 2.0, "Al1–F14": 1.86}, "bader_charge_e": -0.57, "bader_charges_e": {"Al1": 2.25, "C2": -0.69, "C6": -0.4, "C10": -0.67, "F14": -0.95}, "work_function_eV": {"clean": 4.91, "with_it": 4.86}, "d_band_centre_of_the_bonded_atoms_when_clean_eV": -0.83, "largest_move_of_a_slab_atom_Å": 0.25, "wavenumbers_cm-1": "44 60 75 90 113 127 159 175 193 208 247 257 307 341 390 428 527 544 609 642 661 666 675 848 1168 1173 1252 1316 1349 1378 1395 1407 1526 1970 2639 2890 2919 2924 2959 2977 2995 3006", "poses_and_their_eV_above_it_on_the_structures_mesh": [["Al to 1 Al and 1 Ru; C to 2 Ru; H to 1 Ru; F to 1 Al", 0.0], ["Al to 1 Al; C to 1 Ru (×2); H to 1 Ru (×2); F to 1 Al", 0.11], ["H to 1 Ru (×2); F to 1 Al", 0.27]], "structure_Å": "Al1 0.00 0.00 2.50; C2 -0.67 1.18 3.92; H3 0.14 1.36 4.66; H4 -1.52 0.75 4.47; H5 -0.98 2.16 3.53; C6 -2.39 -0.82 1.89; H7 -1.77 -1.34 2.64; H8 -2.97 -0.06 2.44; H9 -3.25 -1.67 1.81; C10 0.79 -1.80 2.91; H11 1.61 -2.04 2.18; H12 0.13 -2.68 2.93; H13 1.30 -1.76 3.89; F14 1.58 0.75 1.87; Al(s) 1.22 0.34 0.02; Ru(s) -1.38 0.22 0.20; Ru(s) -3.05 -2.09 0.04"}, "doubts": ["Some of these results are doubtful; see the notes after them."], "notes_on_the_results": {"doubts": ["It is 0.11 eV higher in rev-vdW-DF2 in the lowest pose found with no bond past the usual limit.", "In DFT 1 of its 6 starts didn't stay whole, and the lowest of those became Al(CH3)F* + 2 CH3*, so this minimum may be a high and short-lived one, whose energy is no guide to how strongly the face binds it."]}, "run_times": ["a search for a fragment's poses with the learned potential PET-MAD (78 atoms): 993 s on 16 vCPUs (Intel Xeon).", "relaxations with a learned potential, and not DFT (78 atoms): 37 s on one shared H100.", "rev-vdW-DF2 relaxation of a slab, 7 runs (64 to 78 atoms): 22 to 202 s each on 16 vCPUs (AMD EPYC, Intel Xeon).", "rev-vdW-DF2 single point on a slab, with a search for lower electronic states, 3 runs (64 to 78 atoms): 15 to 615 s each on 16 vCPUs (AMD EPYC, Intel Xeon).", "r²SCAN+rVV10 single point on a slab, with a search for lower electronic states, 2 runs (64 to 78 atoms): 170 to 202 s each on 16 vCPUs (Intel Xeon).", "optB88-vdW single point on a slab, with a search for lower electronic states, 2 runs (64 to 78 atoms): 29 to 42 s each on 16 vCPUs (AMD EPYC).", "RPBE single point on a slab, with a search for lower electronic states, 2 runs (64 to 78 atoms): 24 to 72 s each on 16 vCPUs (AMD EPYC, Intel Xeon).", "rev-vdW-DF2 force constants of an adsorbate by finite differences in the DFT code, 3 runs (78 atoms): 467 to 826 s each on 16 vCPUs (AMD EPYC, Intel Xeon)."]}